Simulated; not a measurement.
{"material": "amorphous SiO₂/largely crystalline HfO₂ with an oxide layer of 75% Ho and 25% Ba", "family": "dipole layers between amorphous silica and largely crystalline hafnia", "design": {"dopant": "Ba", "codopant": "Ho", "share": 75}, "added_cations_1e14_per_cm2": {"Ba": 1.81, "Ho": 5.44}, "method": "Learned potentials made this structure. NEP89 quenched the two films, and PET-MAD relaxed them, and then, with every mass set to 25 u, melted the middle of the stack at 5000 K, held it at 3200 K for 4.5 ps, cooled it to 1400 K in 9 ps and then to 100 K, and relaxed it. r²SCAN in our DFT code at 500 eV (PAW, Γ point, dipole correction) then relaxed it for up to 12 steps, towards 0.12 eV/Å. Atoms tagged 0 stayed where the potentials put them, and those tagged 2 moved as one body. The undoped stacks' and crystalline oxides' values were calculated beforehand in our DFT code, with the same PAW files. A threshold shift is the vacuum step of a blank, which is the same stack with a layer of HfO₂, less this stack's. The learned potential is poor for open 4f shells, so it melted Y in place of Ho, and only the DFT relaxation tells the two apart. There Ho is trivalent, with its 4f electrons held in the core, so their levels are left out of the gap.", "check_against_measurements": "This method missed its check: for six elements, differences between mean shifts were 0.32 V off, where 0.25 was allowed and predicting no change gives 0.44. That supports a large change's direction, and not its size. The other quantities are unchecked. No measured shift was compared for Ba. No measured shift was compared for Ho.", "limits": "There is no silicon channel, gate metal or fixed charge, and the layer was put at the interface by hand. The potentials have no explicit long-range electrostatics. PET-MAD's energies favour large dipoles more than r²SCAN's do, so it probably exaggerates differences between layers. The slab's free faces can set its gap. The melt's height is fixed by an assumed volume for each oxide, which the added thickness mostly repeats.", "note": "This is one small glass. Its step scatters from glass to glass by 0.6 to 1.2 V, depending on the layer, so only the mean of many is a prediction. A state's shares are as our DFT code divides it among the atoms, and another division would give other shares.", "caution": "Some of these results are doubtful; see the notes after them.", "zero_of_the_shifts": "The blank only adds HfO₂ to HfO₂, which should shift nothing, yet its vacuum step lies 0.26 ± 0.05 V from that of the stack with no layer, for an unknown cause. So the zero of these shifts is unsure by about that much, and those from the blank were mostly more negative than the measured ones.", "threshold_shift_of_all_cells_V": {"mean": -0.553, "standard_error": 0.078, "cells": 128, "mean_from_the_stack_with_no_layer": -0.289}, "r2SCAN": {"vacuum_step_hafnia_less_silica_eV": -0.482, "slab_gap_eV": 4.502, "highest_filled_state_shares": {"Si": 0.0, "O": 0.96, "Hf": 0.04, "Ba": 0.0, "Ho": 0.0}, "lowest_empty_state_shares": {"Si": 0.11, "O": 0.65, "Hf": 0.05, "Ba": 0.08, "Ho": 0.11}, "threshold_shift_V": -1.66, "largest_force_left_eV_per_angstrom": 0.12, "dopants": {"Ba": {"effective_coordination_number": 6.91, "oxygen_bond_angstrom": 2.776, "share_of_its_oxygens_on_Si": 0.57, "share_of_its_oxygens_on_Hf": 0.36}, "Ho": {"effective_coordination_number": 5.4, "oxygen_bond_angstrom": 2.249, "share_of_its_oxygens_on_Si": 0.62, "share_of_its_oxygens_on_Hf": 0.52}}, "Si_O_Si_bridges": 39, "oxygens_on_one_Si": 19, "O_O_bonds": 0}, "structure_from_the_learned_potentials": {"cell_angstrom": [10.5, 10.5, 29.0], "elements": "Si Si O O O Si O Si Si O O Si O O Si O O O O O O Si O O Si Si Si Si O O O Si O O O O Si O Si O O O O O Si O O O Si O O Si O Si O O Si O O O Si O Si O O O O O Si O Si O Hf O Hf O O O O O O O O O Hf Hf Hf Hf O O O O O O O Hf Hf Hf O O O O O Hf Hf O O O O Hf O Hf O O O Hf O Hf Hf O Hf O O Hf O O O O Hf Hf Hf O Hf O O O O O Hf O Hf O O O O Ba O O O O Ho O O Ho O O O Ba Ho Ho O Ho Ho", "tags": "1101001110111000010010110100001001100010000000110111110001011111001110111111111111212121212221121122212222212222121221221212122121211121211112221111111111111111111", "positions_angstrom": [[10.392, 7.836, 12.224], [5.705, 7.508, 9.461], [6.332, 1.3, 5.107], [3.61, 2.437, 11.203], [5.314, 8.679, 8.315], [4.929, 1.329, 5.961], [1.817, 1.779, 13.461], [8.584, 3.984, 10.433], [0.297, 2.033, 16.646], [9.841, 3.925, 6.834], [5.893, 1.644, 11.809], [8.314, 0.807, 15.397], [9.326, 2.513, 10.771], [1.359, 10.039, 5.354], [8.41, 9.022, 7.301], [3.289, 8.158, 5.534], [5.456, 6.79, 6.33], [9.748, 5.135, 10.465], [3.045, 9.826, 7.547], [9.927, 9.384, 6.872], [4.395, 6.51, 9.914], [8.284, 3.799, 7.296], [1.317, 1.568, 11.067], [7.671, 2.2, 14.759], [10.483, 0.13, 5.999], [9.0, 7.449, 15.061], [7.74, 1.018, 5.882], [6.879, 6.454, 7.025], [4.402, 2.863, 6.041], [0.426, 1.409, 6.869], [10.105, 0.336, 9.606], [3.821, 6.833, 6.313], [3.861, 0.31, 5.271], [1.177, 3.933, 11.721], [9.737, 8.329, 10.83], [8.003, 7.577, 6.696], [0.567, 2.962, 7.26], [3.082, 6.84, 7.792], [0.155, 1.807, 10.025], [7.867, 2.301, 6.868], [8.279, 9.181, 8.893], [9.19, 0.723, 5.128], [6.716, 6.516, 8.644], [3.444, 5.372, 5.687], [4.472, 10.071, 8.32], [1.948, 3.514, 6.686], [7.464, 3.974, 11.593], [4.363, 0.14, 9.876], [2.856, 9.693, 5.916], [0.89, 8.924, 12.793], [9.93, 8.656, 15.628], [3.318, 5.759, 8.945], [6.11, 8.085, 10.873], [4.2, 10.259, 14.093], [8.104, 3.951, 8.888], [0.556, 2.949, 8.879], [3.469, 4.04, 6.636], [9.236, 7.388, 13.331], [7.447, 10.14, 6.663], [9.641, 0.825, 16.432], [2.167, 2.655, 12.097], [3.892, 0.082, 12.447], [0.804, 5.237, 10.91], [0.882, 6.563, 11.864], [3.98, 4.497, 8.141], [5.157, 0.792, 7.495], [1.954, 5.487, 9.766], [8.141, 10.296, 11.35], [4.487, 1.044, 11.26], [7.414, 4.981, 6.6], [9.067, 9.696, 10.203], [8.929, 0.195, 14.027], [7.622, 6.98, 19.773], [1.059, 7.88, 18.157], [7.916, 1.552, 19.756], [2.543, 7.993, 20.253], [9.366, 0.193, 19.477], [7.709, 2.633, 18.071], [3.151, 3.751, 13.177], [0.778, 2.497, 18.135], [4.348, 5.058, 18.271], [9.601, 2.627, 20.304], [2.52, 9.67, 23.884], [5.931, 8.121, 20.174], [2.518, 2.986, 22.359], [3.057, 2.705, 14.928], [6.017, 8.235, 22.364], [0.831, 6.678, 19.696], [4.268, 6.831, 21.878], [6.011, 2.825, 20.25], [9.519, 9.666, 23.889], [7.767, 9.353, 22.072], [2.517, 1.61, 23.831], [9.551, 7.707, 20.141], [2.87, 9.504, 14.598], [4.27, 0.32, 23.456], [2.594, 9.306, 18.661], [9.072, 4.666, 17.166], [2.518, 6.86, 23.834], [0.768, 9.353, 22.068], [0.771, 6.832, 21.877], [5.099, 3.579, 14.861], [0.768, 4.103, 22.066], [6.018, 2.986, 22.359], [7.769, 0.319, 23.457], [2.516, 4.418, 23.885], [7.766, 6.833, 21.878], [8.114, 5.254, 18.858], [4.267, 1.582, 21.875], [7.768, 5.57, 23.457], [0.77, 1.581, 21.873], [9.518, 2.986, 22.358], [6.005, 5.641, 20.08], [6.019, 4.414, 23.888], [4.983, 2.528, 17.858], [4.268, 5.57, 23.459], [7.769, 1.582, 21.874], [6.159, 2.474, 16.198], [0.769, 5.569, 23.456], [9.518, 6.856, 23.831], [0.712, 1.238, 19.747], [4.268, 4.104, 22.07], [4.069, 0.062, 18.083], [9.518, 8.236, 22.363], [2.567, 0.232, 20.131], [4.271, 9.356, 22.067], [9.518, 1.606, 23.827], [7.402, 7.6, 15.057], [2.519, 8.236, 22.361], [4.347, 1.394, 19.614], [0.769, 0.32, 23.455], [6.873, 4.425, 16.671], [4.261, 6.624, 19.71], [10.028, 3.317, 16.074], [6.018, 9.664, 23.893], [7.746, 8.124, 18.113], [9.519, 4.416, 23.886], [2.664, 2.768, 19.899], [6.204, 4.159, 18.723], [2.616, 3.959, 16.399], [2.284, 4.116, 18.373], [6.019, 1.604, 23.826], [7.769, 4.104, 22.069], [6.015, 6.855, 23.834], [2.488, 5.517, 19.865], [5.116, 6.195, 15.822], [9.36, 6.098, 15.882], [1.57, 1.464, 15.859], [7.061, 0.363, 16.358], [5.382, 9.17, 13.936], [9.754, 9.122, 17.878], [1.022, 10.428, 18.142], [4.489, 1.133, 14.956], [7.956, 1.6, 12.432], [6.214, 0.38, 19.587], [0.392, 5.133, 18.371], [4.2, 7.895, 18.09], [3.331, 7.888, 12.209], [5.29, 4.063, 12.667], [6.812, 7.898, 12.942], [5.404, 6.17, 13.116], [5.955, 9.4, 18.064], [0.806, 10.286, 14.468]]}, "structure_after_r2SCAN": {"cell_angstrom": [10.5, 10.5, 29.0], "elements": "Si Si O O O Si O Si Si O O Si O O Si O O O O O O Si O O Si Si Si Si O O O Si O O O O Si O Si O O O O O Si O O O Si O O Si O Si O O Si O O O Si O Si O O O O O Si O Si O Hf O Hf O O O O O O O O O Hf Hf Hf Hf O O O O O O O Hf Hf Hf O O O O O Hf Hf O O O O Hf O Hf O O O Hf O Hf Hf O Hf O O Hf O O O O Hf Hf Hf O Hf O O O O O Hf O Hf O O O O Ba O O O O Ho O O Ho O O O Ba Ho Ho O Ho Ho", "tags": "1101001110111000010010110100001001100010000000110111110001011111001110111111111111212121212221121122212222212222121221221212122121211121211112221111111111111111111", "positions_angstrom": [[10.709, 8.049, 12.112], [5.745, 7.541, 9.451], [6.332, 1.3, 5.107], [3.638, 2.472, 10.838], [5.314, 8.679, 8.315], [4.929, 1.329, 5.961], [2.181, 2.029, 13.312], [8.688, 4.088, 10.392], [0.946, 2.44, 16.322], [9.841, 3.925, 6.834], [6.062, 1.727, 11.415], [8.878, 1.201, 15.149], [9.376, 2.604, 10.782], [1.359, 10.039, 5.354], [8.41, 9.022, 7.301], [3.289, 8.158, 5.534], [5.456, 6.79, 6.33], [9.846, 5.236, 10.411], [3.045, 9.826, 7.547], [9.927, 9.384, 6.872], [4.456, 6.508, 9.922], [8.284, 3.799, 7.296], [1.356, 1.626, 11.065], [8.201, 2.552, 14.441], [10.483, 0.13, 5.999], [9.391, 7.834, 14.939], [7.74, 1.018, 5.882], [6.879, 6.454, 7.025], [4.402, 2.863, 6.041], [0.426, 1.409, 6.869], [10.057, 0.432, 9.591], [3.821, 6.833, 6.313], [3.861, 0.31, 5.271], [1.263, 4.024, 11.678], [10.004, 8.45, 10.705], [8.003, 7.577, 6.696], [0.567, 2.962, 7.26], [3.082, 6.84, 7.792], [0.184, 1.857, 10.045], [7.867, 2.301, 6.868], [8.279, 9.181, 8.893], [9.19, 0.723, 5.128], [6.716, 6.516, 8.644], [3.444, 5.372, 5.687], [4.472, 10.071, 8.32], [1.948, 3.514, 6.686], [7.577, 4.16, 11.534], [4.35, 0.081, 9.851], [2.856, 9.693, 5.916], [1.244, 9.133, 12.632], [10.393, 9.027, 15.425], [3.362, 5.773, 8.944], [6.199, 8.178, 10.807], [4.576, 10.582, 13.944], [8.104, 3.951, 8.888], [0.556, 2.949, 8.879], [3.469, 4.04, 6.636], [9.545, 7.71, 13.215], [7.447, 10.14, 6.663], [10.277, 1.233, 16.088], [2.362, 2.807, 11.886], [4.078, 0.314, 12.353], [0.898, 5.344, 10.892], [1.083, 6.691, 11.794], [3.98, 4.497, 8.141], [5.157, 0.792, 7.495], [1.986, 5.501, 9.696], [8.205, 10.169, 11.408], [4.597, 1.178, 11.067], [7.414, 4.981, 6.6], [9.123, 9.716, 10.17], [9.362, 0.481, 13.788], [8.338, 7.488, 19.409], [1.81, 8.343, 17.774], [8.661, 2.077, 19.397], [3.28, 8.498, 19.876], [10.086, 0.701, 19.15], [8.585, 3.244, 17.745], [3.51, 3.979, 12.768], [1.396, 2.985, 17.795], [5.007, 5.52, 17.961], [10.356, 3.149, 19.945], [3.283, 10.193, 23.51], [6.665, 8.636, 19.806], [3.281, 3.509, 21.984], [3.528, 3.064, 14.611], [6.781, 8.758, 21.99], [1.571, 7.183, 19.334], [5.031, 7.354, 21.504], [6.788, 3.327, 19.882], [10.283, 10.189, 23.515], [8.531, 9.876, 21.697], [3.281, 2.133, 23.457], [10.3, 8.223, 19.74], [3.312, 9.772, 14.543], [5.033, 0.844, 23.082], [3.323, 9.809, 18.275], [9.86, 4.99, 16.952], [3.282, 7.383, 23.46], [1.532, 9.876, 21.694], [1.534, 7.356, 21.503], [5.552, 3.948, 14.469], [1.531, 4.626, 21.692], [6.782, 3.51, 21.984], [8.533, 0.842, 23.083], [3.279, 4.941, 23.511], [8.53, 7.356, 21.504], [8.771, 5.786, 18.452], [5.03, 2.105, 21.5], [8.532, 6.093, 23.083], [1.534, 2.104, 21.499], [10.282, 3.509, 21.984], [6.715, 6.155, 19.705], [6.783, 4.938, 23.514], [5.687, 3.0, 17.556], [5.031, 6.093, 23.085], [8.533, 2.105, 21.5], [6.701, 2.99, 15.815], [1.532, 6.092, 23.082], [10.282, 7.38, 23.457], [1.444, 1.726, 19.407], [5.032, 4.627, 21.696], [4.812, 0.536, 17.719], [10.282, 8.759, 21.988], [3.323, 0.713, 19.762], [5.035, 9.879, 21.693], [10.282, 2.129, 23.453], [7.794, 8.045, 14.936], [3.283, 8.759, 21.987], [5.11, 1.85, 19.257], [1.533, 0.844, 23.08], [7.364, 4.822, 16.299], [4.969, 7.122, 19.362], [10.74, 3.713, 15.654], [6.781, 10.187, 23.518], [8.476, 8.636, 17.78], [10.282, 4.939, 23.512], [3.374, 3.24, 19.53], [6.91, 4.664, 18.361], [3.246, 4.395, 16.064], [2.99, 4.586, 18.05], [6.783, 2.127, 23.452], [8.532, 4.627, 21.694], [6.779, 7.378, 23.459], [3.188, 6.006, 19.522], [5.531, 6.648, 15.602], [9.83, 6.465, 15.673], [2.235, 1.781, 15.652], [7.659, 0.831, 16.159], [5.849, 9.619, 13.733], [10.468, 9.566, 17.638], [1.712, 10.901, 17.833], [4.927, 1.504, 14.663], [7.999, 1.663, 12.305], [6.968, 0.882, 19.203], [1.087, 5.601, 18.038], [4.933, 8.362, 17.729], [3.652, 8.144, 12.145], [5.594, 4.61, 12.415], [7.225, 8.334, 12.774], [5.735, 6.612, 13.003], [6.685, 9.867, 17.708], [1.262, 10.596, 14.248]]}, "notes_on_the_results": {"known_limit": "Where our DFT code holds a lanthanide's 4f shell in the core, it uses pslibrary's PAW files with an added f projector. That projector was set by agreement with VASP, so a repeat in VASP isn't wholly independent. "}, "run_times": ["melt and quench of 2 cells with the learned potential PET-MAD, 64 runs (163 atoms): 2,783 to 5,676 s each on 4 vCPUs (AMD EPYC, Intel Xeon).", "r²SCAN relaxation in our DFT code, 128 runs (163 atoms): 131 to 1,271 s each on 16 vCPUs (AMD EPYC, Intel Xeon).", "HSE06 single point in our DFT code, 4 runs (163 atoms): 660 to 1,453 s each on 16 vCPUs (Intel Xeon)."]}